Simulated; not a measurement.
{"formula": "Ti4VRu3", "space_group": "Pmmm", "property": "orbital make-up of the electronic states", "method": {"name": "r²SCAN, with Löwdin's projections of the states", "program": "our DFT code", "known_error": "In our tests on 61 crystals, our DFT code and VASP agreed within 0.05 eV on a centre and 1 point on a share nine times in ten, but another choice of orbitals often changes a share by 10 to 60% of itself, and typically moves a centre by 0.1 eV, or by 0.3 for an early metal's d and 0.7 for a metal's p."}, "notes": ["Our DFT code projects the states on free atoms' orbitals, made orthogonal by Löwdin's method, and our own script averages over energy, so counts and shares are approximate.", "A shell's centre is the mean energy of the middle 80% of its filled states, over all its element's atoms, and its marks are the means around their 10% and 90% points. Its count includes its share of the bonds, so a formally empty shell has one too.", "Energies are from the Fermi level, and states are counted down to −12 eV, or −17 for Ti 3d and V 3d. A shell may have gaps between its marks, so its centre is a mean and needn't be a level. Weight in a distant band can pull a mark far out, and the centre too.", "Densities of states are of both spins, and are converged to about 5%, except beside narrow peaks and in dips. Those at the Fermi level are averaged over about 0.1 eV, so beside a steep edge they take in its tail.", "The rest of the states lies in shells that aren't named, such as most elements' outer s, or in no orbital, as between the atoms. Most metals' empty p shells aren't projected on, so their neighbours' counts and shares take in part of that weight.", "The remaining notes are on the crystal's structure and ground state.", "r²SCAN can give a metal moments that are too large, or that the real one lacks, and can choose the wrong order."], "values": {"filled_shells": {"Ti 3d": {"electrons_per_atom": 2.8, "centre_eV": -2.35, "lower_mark_eV": -4.2, "upper_mark_eV": -0.7}, "V 3d": {"electrons_per_atom": 3.9, "centre_eV": -1.8, "lower_mark_eV": -3.4, "upper_mark_eV": -0.8}, "Ru 4d": {"electrons_per_atom": 7.4, "centre_eV": -2.9, "lower_mark_eV": -4.3, "upper_mark_eV": -1.5}}, "states_at_the_fermi_level_per_eV_per_atom": 0.46, "mean_states_per_eV_per_atom_in_ranges_from_the_fermi_level": {"−1.5 to 0 eV": 0.72, "−0.3 to 0 eV": 0.33, "0 to 0.3 eV": 0.61, "0 to 1.5 eV": 1.09}, "shares_at_the_fermi_level_percent": {"Ti 3d": 55, "V 3d": 18, "Ru 4d": 12, "the rest": 16}, "states_at_the_fermi_level_per_eV_per_atom_of_its_element": {"Ti 3d": 0.5, "V 3d": 0.66, "Ru 4d": 0.14}}, "structure": {"cell": {"a": 3.085, "b": 4.361, "c": 8.75}, "sites": [["Ti", "1a", 0, 0, 0], ["Ti", "1c", 0, 0, 0.5], ["Ti", "2r", 0, 0.5, 0.2565], ["V", "1f", 0.5, 0.5, 0], ["Ru", "1h", 0.5, 0.5, 0.5], ["Ru", "2s", 0.5, 0, 0.2496]], "relaxed_in": "r²SCAN", "starting_structure": "a calculated one from the Alexandria database"}, "ground_state": {"method": "r²SCAN", "program": "our DFT code", "energy_above_hull_meV_per_atom": 0, "magnetic_order": "antiferromagnetic"}, "notes_on_the_results": {"notes": ["Within 1.5 eV of the Fermi level the density of states, per eV and atom and averaged over about 0.1 eV, is highest (2.07) at +1.15 eV. Within 1.5 eV of the Fermi level it is lowest (0.32) at −0.20 eV."]}, "run_times": {"this_property": ["Our DFT code, r²SCAN single point with density of states (16 atoms, 192 k-points, 1,320-point k-mesh for the density of states, spin-polarised): 60 s on 16 vCPUs (AMD EPYC)."]}}